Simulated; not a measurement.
{"formula": "VCoGa", "space_group": "P6_3/mmc", "property": "orbital make-up of the electronic states", "method": {"name": "r²SCAN, with Löwdin's projections of the states", "program": "our DFT code", "known_error": "In our tests on 61 crystals, our DFT code and VASP agreed within 0.05 eV on a centre and 1 point on a share nine times in ten, but another choice of orbitals often changes a share by 10 to 60% of itself, and typically moves a centre by 0.1 eV, or by 0.3 for an early metal's d and 0.7 for a metal's p."}, "notes": ["Our DFT code projects the states on free atoms' orbitals, made orthogonal by Löwdin's method, and our own script averages over energy, so counts and shares are approximate.", "A shell's centre is the mean energy of the middle 80% of its filled states, over all its element's atoms, and its marks are the means around their 10% and 90% points. Its count includes its share of the bonds, so a formally empty shell has one too.", "Energies are from the Fermi level, and states are counted down to −12 eV, or −17 for V 3d, Ga 4s and Ga 4p. A shell may have gaps between its marks, so its centre is a mean and needn't be a level. Weight in a distant band can pull a mark far out, and the centre too.", "Densities of states are of both spins, and are converged to about 5%, except beside narrow peaks and in dips. Those at the Fermi level are averaged over about 0.1 eV, so beside a steep edge they take in its tail.", "The rest of the states lies in shells that aren't named, such as most elements' outer s, or in no orbital, as between the atoms. Most metals' empty p shells aren't projected on, so their neighbours' counts and shares take in part of that weight.", "The remaining notes are on the crystal's structure and ground state.", "r²SCAN puts the magnetic metals Cr, Fe and Co too low in energy beside many of their compounds, so one that has been made can seem unstable, most of all where that element is among its competing phases."], "caution": "The crystal's structure or ground state is in some doubt; see the notes after the results.", "values": {"filled_shells": {"V 3d": {"electrons_per_atom": 3.9, "centre_eV": -2.05, "lower_mark_eV": -4.7, "upper_mark_eV": -0.4}, "Co 3d": {"electrons_per_atom": 7.9, "centre_eV": -2.01, "lower_mark_eV": -3.6, "upper_mark_eV": -0.8}, "Ga 4s": {"electrons_per_atom": 1.2, "centre_eV": -7.69, "lower_mark_eV": -9.6, "upper_mark_eV": -4.3}, "Ga 4p": {"electrons_per_atom": 2.6, "centre_eV": -3.69, "lower_mark_eV": -7.0, "upper_mark_eV": -1.3}}, "states_at_the_fermi_level_per_eV_per_atom": 0.6, "mean_states_per_eV_per_atom_in_ranges_from_the_fermi_level": {"−1.5 to 0 eV": 1.09, "−0.3 to 0 eV": 0.59, "0 to 0.3 eV": 0.65, "0 to 1.5 eV": 1.07}, "shares_at_the_fermi_level_percent": {"V 3d": 53, "Co 3d": 37, "Ga 4p": 7, "the rest": 3}, "states_at_the_fermi_level_per_eV_per_atom_of_its_element": {"V 3d": 0.95, "Co 3d": 0.66, "Ga 4s": 0.005, "Ga 4p": 0.13}}, "structure": {"cell": {"a": 4.148, "c": 4.918}, "sites": [["V", "2a", 0, 0, 0], ["Co", "2c", "1/3", "2/3", 0.25], ["Ga", "2d", "1/3", "2/3", 0.75]], "relaxed_in": "r²SCAN", "starting_structure": "a calculated one from the Alexandria database"}, "ground_state": {"method": "r²SCAN", "program": "our DFT code", "energy_above_hull_meV_per_atom": 113, "magnetic_order": "antiferromagnetic", "kind_of_order_is_decided_in_this_method": false}, "notes_on_the_results": {"notes": ["Within 1.5 eV of the Fermi level the density of states, per eV and atom and averaged over about 0.1 eV, is highest (1.80) at −1.25 eV. It stays above half of that from −1.48 to −0.68 eV. Within 1.5 eV of the Fermi level it is lowest (0.50) at the upper end of that range.", "The remaining notes are on the crystal's structure and ground state.", "The magnetic order is undecided, since the lowest states are too close to rank with confidence. DFT often gives a metal weak moments that the real one lacks, so this one's may not be real."]}, "run_times": {"this_property": ["Our DFT code, r²SCAN single point with density of states (6 atoms, 700 k-points, 4,536-point k-mesh for the density of states, spin-polarised): 32 s on 16 vCPUs (AMD EPYC)."]}}